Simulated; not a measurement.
{"material": "amorphous C₅₃H₄₇ at 1.715 g/cm³", "nominal_atomic_percent": {"C": 53.0, "H": 47.0}, "how_its_cells_were_made": "Learned potentials (NEPs) cooled 6 melts of about 149 atoms (starting temperature 4000 K) at 8.8 to 35 K/ps, at the stated density. Of several coolings of each, the amorphous one of lowest energy was annealed by the learned potential PET-MAD. The amorphous ones were 6 from NEP89. VASP, in r²SCAN+rVV10 without spin, then relaxed each glass's atoms at 0 K. Springs hindered gas molecules from forming while it was hot. The density is an input. So fast a quench leaves far more dangling bonds than a real film has, and the composition may really crystallise or unmix.", "remarks": ["Some of these results are doubtful; see the notes after them."], "cell": "Number 2 of 6. One cell's values scatter about the glass's.", "atoms_in_the_cell": {"C": 79, "H": 70}, "structure": {"method": "A learned potential's quench, last relaxed in r²SCAN+rVV10 by our DFT code.", "cubic_cell_side_angstrom": 9.957, "positions_angstrom": {"C": [[0.65, 9.9, 5.33], [6.59, 9.95, 1.09], [8.83, 5.81, 1.11], [0.06, 7.12, 8.89], [3.11, 7.42, 2.25], [6.36, 5.15, 0.7], [0.31, 2.18, 0.96], [1.73, 7.44, 6.91], [3.85, 1.97, 0.24], [6.34, 7.09, 7.28], [4.7, 7.41, 4.09], [7.17, 7.58, 4.47], [0.64, 5.82, 9.46], [2.55, 3.84, 1.62], [5.46, 0.57, 3.37], [4.64, 2.45, 8.88], [4.48, 7.34, 2.72], [7.76, 9.25, 8.54], [4.83, 3.13, 3.72], [8.02, 0.23, 0.9], [7.62, 1.73, 6.8], [3.8, 7.96, 9.8], [8.7, 4.06, 9.28], [0.45, 1.71, 9.57], [8.31, 4.16, 6.78], [5.91, 7.39, 4.87], [1.63, 3.86, 6.93], [0.38, 1.48, 2.08], [5.17, 6.07, 0.72], [2.84, 7.64, 0.92], [3.76, 2.98, 1.39], [4.57, 9.37, 9.95], [3.2, 8.46, 8.47], [1.82, 9.03, 8.6], [5.49, 6.91, 1.89], [3.06, 7.62, 7.24], [0.81, 0.05, 2.1], [3.83, 4.08, 4.34], [7.56, 7.82, 3.07], [6.01, 2.26, 1.74], [8.16, 9.27, 7.11], [4.6, 1.33, 5.55], [7.25, 4.44, 5.71], [8.3, 0.46, 6.42], [5.47, 7.26, 6.27], [6.01, 9.16, 0.2], [9.42, 0.87, 5.46], [4.21, 9.6, 8.46], [3.63, 7.31, 4.96], [4.9, 1.69, 4.27], [9.6, 0.82, 8.96], [1.31, 6.97, 5.6], [2.29, 7.16, 4.54], [2.05, 7.28, 3.19], [2.0, 0.59, 5.01], [2.76, 3.66, 7.88], [0.86, 8.02, 7.98], [9.39, 5.15, 0.07], [3.71, 2.72, 7.68], [1.22, 2.57, 6.3], [6.71, 8.46, 9.14], [4.05, 7.35, 6.29], [5.59, 0.82, 1.84], [0.12, 6.38, 5.38], [7.46, 5.92, 1.35], [8.86, 1.3, 4.11], [7.75, 4.44, 8.15], [2.28, 1.75, 5.93], [9.84, 2.16, 3.31], [6.03, 7.39, 8.64], [4.28, 0.61, 0.96], [3.59, 1.97, 6.42], [4.81, 2.98, 2.23], [8.68, 2.75, 6.63], [6.87, 6.88, 2.15], [9.77, 5.46, 4.26], [4.84, 6.86, 9.4], [8.45, 0.12, 9.41], [9.83, 2.18, 6.16]], "H": [[9.36, 3.09, 3.0], [0.08, 8.61, 7.51], [4.25, 5.5, 0.92], [7.39, 7.01, 7.02], [2.79, 4.25, 8.79], [0.79, 4.32, 7.42], [8.57, 0.41, 3.55], [0.73, 9.58, 1.11], [4.93, 0.32, 5.83], [0.64, 5.38, 3.56], [2.82, 1.79, 9.87], [1.04, 7.29, 2.81], [0.2, 9.41, 2.78], [7.44, 5.48, 8.23], [1.99, 3.95, 0.69], [4.32, 6.15, 8.74], [0.08, 3.24, 1.07], [2.8, 3.71, 4.27], [6.28, 4.07, 6.05], [6.83, 3.85, 8.22], [1.13, 5.26, 8.69], [9.18, 4.78, 6.62], [1.84, 9.88, 2.43], [9.45, 6.56, 1.6], [6.73, 1.9, 6.17], [7.24, 1.7, 7.83], [1.58, 9.35, 9.6], [3.89, 5.03, 3.83], [8.62, 8.39, 6.7], [5.05, 9.48, 7.77], [4.83, 9.65, 3.54], [7.94, 1.87, 4.28], [9.38, 6.39, 6.21], [1.38, 6.02, 0.28], [1.92, 4.56, 6.14], [9.61, 4.46, 4.67], [9.46, 3.42, 8.83], [2.77, 9.78, 5.12], [1.8, 7.75, 0.68], [9.86, 0.63, 7.94], [8.86, 5.69, 3.7], [1.2, 2.18, 8.93], [7.26, 8.83, 2.79], [0.8, 9.42, 6.28], [8.64, 9.5, 1.48], [9.1, 6.84, 8.36], [3.7, 0.56, 8.24], [9.65, 7.73, 9.72], [8.28, 1.22, 1.26], [5.82, 3.54, 3.96], [6.11, 4.35, 1.39], [5.43, 1.75, 8.63], [5.11, 3.4, 9.14], [8.18, 3.42, 0.03], [7.51, 3.94, 4.78], [4.05, 4.25, 5.4], [2.08, 0.94, 3.98], [3.45, 0.38, 1.62], [2.83, 4.83, 1.96], [7.15, 5.49, 5.5], [0.71, 2.48, 3.97], [6.89, 2.46, 2.36], [6.44, 0.3, 3.76], [6.27, 2.5, 0.71], [1.8, 9.92, 7.98], [7.97, 7.58, 5.2], [0.44, 9.09, 4.63], [6.55, 4.72, 9.7], [8.64, 7.76, 2.96], [1.87, 3.43, 2.36]]}}, "density": {"method": "It's an input.", "g_per_cm3": 1.72}, "pressure": {"method": "The static pressure at that density, in r²SCAN+rVV10 by our DFT code.", "known_error": "It was within 1.5 GPa of VASP's in 19 films. It depends on the quench, and isn't a prediction of a deposited film's stress.", "gpa": 7.3}, "thermal_conductivity": {"method": "Calculated by the harmonic theory of Allen and Feldman, in r²SCAN+rVV10 without spin, by our plane-wave PAW DFT code. That relaxed the cell's atoms again at its volume, to 0.003 eV/Å, and found its force constants by perturbation theory, at 500 eV and the k-point (¼, ¼, ¼). They were interpolated to 4×4×4 wavevectors. The long-ranged forces of the Born charges are left out in this cell, where the filled and empty levels at that k-point, which may be a defect's, lie within 0.5 eV, and the levels there are smeared by 0.05 eV. A mode's diffusivity sums its couplings to the others by the heat flux, and we gave that sum's delta function a Gaussian's standard deviation of 2.5 meV, which is four spacings of the lower half of the modes. The modes have Bose–Einstein statistics, and the structure is frozen at every temperature. Anharmonicity, the long free paths of sound waves, any electrons' heat and a film's interfaces are left out.", "known_error": "It failed its check, and can read far too low. For 17 films of silicon nitride, silicon and carbon at room temperature, it gave a median 0.7 of the measured value, and 0.4 to 1.0 for eight in ten. It told them apart no better than one constant does. Hydrogenated silicon came out at a third of the measured value, and a bulk diamond-like carbon at under a tenth. Three carbon films read 0.8 to 1.5 at room temperature, and 0.4 to 0.9 at 100 K.", "at_300_k_w_per_m_k": 0.795, "along_x_y_and_z_at_300_k_w_per_m_k": [0.758, 0.421, 1.2], "by_temperature_w_per_m_k": {"100 K": 0.32, "150 K": 0.48, "200 K": 0.608, "250 K": 0.711, "300 K": 0.795, "400 K": 0.92, "500 K": 1.01, "600 K": 1.07}}, "notes_on_the_results": {"remarks": ["The cells together hold free molecules, which a real film might lose: 1 C2H6."]}, "run_times": ["r²SCAN+rVV10 relaxation, perturbation theory and Allen–Feldman sums in our DFT code (149 atoms): 653 s on 16 vCPUs (AMD EPYC)."]}